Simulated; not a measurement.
{"formula": "YPtCu", "space_group": "P-6m2", "property": "orbital make-up of the electronic states", "method": {"name": "r²SCAN, with Löwdin's projections of the states", "program": "our DFT code", "known_error": "In our tests on 61 crystals, our DFT code and VASP agreed within 0.05 eV on a centre and 1 point on a share nine times in ten, but another choice of orbitals often changes a share by 10 to 60% of itself, and typically moves a centre by 0.1 eV, or by 0.3 for an early metal's d and 0.7 for a metal's p."}, "notes": ["Our DFT code projects the states on free atoms' orbitals, made orthogonal by Löwdin's method, and our own script averages over energy, so counts and shares are approximate.", "A shell's centre is the mean energy of the middle 80% of its filled states, over all its element's atoms, and its marks are the means around their 10% and 90% points. Its count includes its share of the bonds, so a formally empty shell has one too.", "Energies are from the Fermi level, and states are counted down to −12 eV, or −17 for Y 4d. A shell may have gaps between its marks, so its centre is a mean and needn't be a level. Weight in a distant band can pull a mark far out, and the centre too.", "Densities of states are of both spins, and are converged to about 5%, except beside narrow peaks and in dips. Those at the Fermi level are averaged over about 0.1 eV, so beside a steep edge they take in its tail.", "The rest of the states lies in shells that aren't named, such as most elements' outer s, or in no orbital, as between the atoms. Most metals' empty p shells aren't projected on, so their neighbours' counts and shares take in part of that weight.", "The d shell of Y is wide enough to take in part of the neighbours' states, so its weight in the filled states and at the Fermi level can be too high.", "These states are calculated without spin–orbit coupling, which would split Pt 5d."], "structure": {"cell": {"a": 4.292, "c": 3.617}, "sites": [["Y", "1a", 0, 0, 0], ["Pt", "1d", "1/3", "2/3", 0.5], ["Cu", "1f", "2/3", "1/3", 0.5]], "relaxed_in": "r²SCAN", "starting_structure": "a calculated one from the Alexandria database"}, "values": {"filled_shells": {"Y 4d": {"electrons_per_atom": 2.0, "centre_eV": -3.04, "lower_mark_eV": -5.3, "upper_mark_eV": -0.4}, "Pt 5d": {"electrons_per_atom": 9.1, "centre_eV": -3.46, "lower_mark_eV": -4.7, "upper_mark_eV": -1.7}, "Cu 3d": {"electrons_per_atom": 9.7, "centre_eV": -3.04, "lower_mark_eV": -4.4, "upper_mark_eV": -1.8}}, "states_at_the_fermi_level_per_eV_per_atom": 0.57, "mean_states_per_eV_per_atom_in_ranges_from_the_fermi_level": {"−1.5 to 0 eV": 0.45, "−0.3 to 0 eV": 0.43, "0 to 0.3 eV": 0.69, "0 to 1.5 eV": 0.65}, "shares_at_the_fermi_level_percent": {"Y 4d": 47, "Pt 5d": 12, "Cu 3d": 6, "the rest": 35}, "states_at_the_fermi_level_per_eV_per_atom_of_its_element": {"Y 4d": 0.8, "Pt 5d": 0.21, "Cu 3d": 0.11}}, "ground_state": {"method": "r²SCAN", "program": "our DFT code", "energy_above_hull_meV_per_atom": 98, "magnetic_order": "none"}, "notes_on_the_results": {"notes": ["Within 1.5 eV of the Fermi level the density of states, per eV and atom and averaged over about 0.1 eV, is highest (0.88) at −1.10 eV. It stays above half of that from −1.23 to −0.78 eV. Within 1.5 eV of the Fermi level it is lowest (0.12) at −1.40 eV.", "The remaining notes are on the crystal's structure and ground state.", "Another structure of this formula, one from Alexandria in space group Cmcm, lies 57 meV per atom below the crystal."]}, "run_times": {"this_property": ["Our DFT code, r²SCAN single point with density of states (3 atoms, 10×10×10 k-mesh, 18×18×18 k-mesh for the density of states): 26 s on 4 vCPUs (Intel Xeon)."]}}